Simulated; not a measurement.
{"formula": "GdSi", "space_group": "Pnma", "property": "relaxed structure and ground state", "method": {"name": "r²SCAN", "program": "VASP 6.6.1", "in_general": "The crystal is relaxed with density functional theory in VASP, a plane-wave PAW code, using r²SCAN, a meta-GGA functional, with spin. DFT starts from a learned potential's guess (PET-MAD or PET-OMat) where that lies near the starting structure, and from the starting structure too where the guess goes far. A few collinear magnetic orders are tried wherever a moment survives, and the relaxation keeps the starting symmetry unless such an order lowers it. All this is at 0 K, for perfectly ordered crystals, without zero-point energy, spin–orbit coupling, a Hubbard U or long-range dispersion forces. VASP gives the energies, forces and stresses, and our own optimiser moves the atoms and the cell, with the stress corrected for the finite cutoff."}, "caution": "Some of these results are doubtful; see the notes after them.", "values": {"volume_Å3_per_atom": 22.26, "density_g_per_cm3": 6.91, "formation_energy_eV_per_atom": -0.836, "cohesive_energy_eV_per_atom": 5.18, "band_gap_eV": 0.0, "magnetic_order": "ferromagnetic", "net_spin_moment_μB_per_formula_unit": 7.59, "largest_atomic_spin_moment_μB": 7.22}, "structure": {"cell": {"a": 7.962, "b": 3.88, "c": 5.765}, "sites": [["Gd", "4c", 0.1785, 0.25, 0.115], ["Si", "4c", 0.0345, 0.25, 0.6212]], "relaxed_in": "r²SCAN", "starting_structure": "a measured one from the Crystallography Open Database", "before_relaxation": {"space_group": "Pnma", "cell": {"a": 7.973, "b": 3.858, "c": 5.753}, "sites": [["Gd", "4c", 0.1791, 0.25, 0.1143], ["Si", "4c", 0.0371, 0.25, 0.6269]]}}, "measured": ["Measured at an unlisted temperature: a = 7.973 Å, b = 3.858 Å and c = 5.753 Å (Nagaki and Simon, Acta Crystallographica C, 1990; COD 9007791). The relaxed volume is 0.6% larger. In the measured cell, the relaxed fractional coordinates put every atom within 0.04 Å of its measured place."], "notes_on_the_results": {"notes": ["Relaxed GdSi: space group Pnma, 8 atoms in the primitive cell, 22.26 Å³ per atom, 6.91 g/cm³", "Neighbours: Gd has 7 Si at 2.99 to 3.14 Å and 6 Gd (4 at 3.66 and 2 at 3.69 Å). Si has 2 Si at 2.45 Å (105° apart) and 7 Gd at 2.99 to 3.14 Å.", "Formation energy: −0.836 eV per atom, from ferromagnetic hcp Gd (space group P6_3/mmc) and Si (space group Fd-3m).", "Cohesive energy: 5.18 eV per atom, from free atoms. The elements' own are Gd 4.02, Si 4.67. These all leave out spin–orbit coupling, which usually lowers a free atom's energy more than a bound one's, and so would probably lower the crystal's cohesive energy.", "Magnetism: undecided, since the lowest states are too close to rank with confidence. One has opposed spins and no net moment, and the results here are for another, which is ferromagnetic, with a net moment of 7.59 μB per formula unit (μ₀M = 1.986 T). The moments within atomic spheres, whose radii are about 0.4 of each atom's shortest bond and so grow with it, are Gd 7.22, Si −0.06 μB.", "No state is clearly lower than this one, of those found from 12 collinear starts. On the structure relaxed from parallel spins, rougher runs with fewer k-points give the states these energies in meV per Gd, by the share of Gd–Gd pairs that are opposed: parallel, 0; half at 3.66 Å, half at 3.69 Å and all at 4.27 Å, +3.9; half at 3.66 Å, none at 3.69 Å and half at 4.27 Å, +5.5; half at 3.66 Å, half at 3.69 Å and none at 4.27 Å, +7.5; all at 3.66 Å, none at 3.69 Å and all at 4.27 Å, +39. With each relaxed and with the full k-points, the best other state lies 0.3 meV per Gd lower. That is within these runs' error, and here parallel spins are shown. The list leaves out further states, from +15.5 up.", "Band gap (r²SCAN): none, so it is a metal. The density of states at the Fermi level, averaged over about 0.1 eV, is 0.65 per eV per atom. Its spin polarisation is 44%, in favour of the minority spin."]}, "run_times": {"this_calculation": ["VASP, r²SCAN single point, 8 runs (8 atoms, spin-polarised, light settings): from 2.0 min (36 k-points) to 5.8 min (140 k-points) on 4 vCPUs (AMD EPYC), summing to 40 min.", "VASP, r²SCAN single point, 12 runs (spin-polarised): from 5.0 min (16 atoms, 64 k-points, light settings) to 21 min (16 atoms, 128 k-points) on 16 vCPUs, summing to 1.8 h.", "The learned potential PET-OMat, finite-difference Hessian to precondition DFT's relaxation, 4 runs: from 8 s (8 atoms) to 10 s (16 atoms) on 4 vCPUs (Intel Xeon), summing to 36 s.", "VASP, r²SCAN relaxation, 4 runs (spin-polarised): from 13 min (8 atoms, 108 k-points, 4 steps) to 37 min (16 atoms, 54 k-points, 7 steps) on 16 vCPUs, summing to 89 min.", "VASP, r²SCAN single point with band energies (8 atoms, 256 k-points, bands at 137 k-points, spin-polarised): 10 min on 16 vCPUs (Intel Xeon).", "Together these used 58 vCPU-hours."]}}